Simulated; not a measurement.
{"formula": "Bi4Si3O12", "space_group": "I-43d", "property": "lattice thermal conductivity", "of": {"temperature_K": 600}, "method": {"name": "the phonons' Boltzmann equation with three-phonon, four-phonon and isotope scattering, and wave-like tunnelling between branches, on forces from r²SCAN", "program": "The DFT code, phono3py 4.13 and FourPhonon 1.3, with our own scripts for the force constants", "known_error": "In our test of r²SCAN near 300 K on 7 crystals with such strongly damped phonons, it was typically a factor of 1.4 from the measured value, and mostly too low."}, "notes": ["The conductivity is a mean over directions, for the perfect lattice as it is at 0 K, whether or not that survives to this temperature.", "The force constants were fitted to the forces in 38 randomly displaced supercells, with Born charges found by perturbation theory with r²SCAN.", "The strongest bonds set the cubic forces' share, which says little of a loosely held atom.", "The carriers' medians are weighted by the heat that each mode carries, and that of the free path needn't be the product of the other two. These medians follow whichever modes still carry the heat, so more scattering can raise them.", "Branches are counted from the lowest at each wavevector.", "The phonons' mesh has 125 wavevectors, and a listed mode's share of the heat is that of all its equivalent wavevectors together. The modes nearest Γ also stand for the longer waves that the mesh misses, so their shares, and those of the lowest frequencies, depend on the mesh. The four-phonon rates are sampled at random, so the lifetime and share of a mode that is scattered mostly that way can be far off.", "Tunnelling between branches is in the conductivity, and is left out of the shares of the heat and of the medians. Tunnelling isn't calculated again for any figure in grains, with one isotope or without four-phonon scattering.", "The grains' walls are taken to scatter every phonon.", "Wavevectors q are in the reciprocal axes of the conventional cell.", "The vibrations are calculated without spin–orbit coupling, which can shift them with such heavy atoms.", "The remaining notes are on the crystal's structure and ground state.", "With spin–orbit coupling a gap in r²SCAN is usually too narrow, so it needn't be nearer the real one than the gap without."], "caution": "Some of these results are doubtful; see the notes after them.", "structure": {"cell": {"a": 10.311}, "sites": [["Bi", "16c", 0.0839, 0.0839, 0.0839], ["Si", "12a", 0.375, 0, 0.25], ["O", "48e", 0.038, 0.1179, 0.6903]], "relaxed_in": "r²SCAN", "starting_structure": "a measured one from the Crystallography Open Database"}, "values": {"conductivity_W_per_m_K": 1.5, "isotopically_pure_conductivity_W_per_m_K": 1.5, "conductivity_in_100_nm_grains_W_per_m_K": 1.2, "lattice_thermal_diffusivity_mm2_per_s": 0.58, "isochoric_heat_capacity_MJ_per_m3_K": 2.58, "heat_carriers": {"median_free_path_nm": 28, "median_speed_km_per_s": 2.4, "median_lifetime_ps": 9.7, "percent_of_heat_capacity_that_carries_half_the_heat": 0.28}, "frequency_below_which_heat_is_carried_cm-1": {"50%": 32, "90%": 139}, "percent_of_heat_by_frequency_cm-1": {"0 to 50": 78, "50 to 100": 10, "100 to 150": 3, "150 to 200": 2, "200 to 250": 2, "250 to 300": 1, "300 to 350": 1, "over 350": 4}, "percent_of_heat_by_branch": {"1": 35, "2": 28, "3": 17, "4": 0, "5": 1, "6": 0, "7 to 114": 18}, "modes_that_carry_the_most_heat": [{"branch": 1, "at": "q = (1/5, 1/5, 0)", "equivalent_wavevectors": 12, "frequency_cm-1": 25, "speed_km_per_s": 2.6, "lifetime_ps": 29, "percent_of_heat": 28.4}, {"branch": 2, "at": "q = (1/5, 1/5, 0)", "equivalent_wavevectors": 12, "frequency_cm-1": 25, "speed_km_per_s": 2.5, "lifetime_ps": 21, "percent_of_heat": 18.3}, {"branch": 3, "at": "q = (1/5, 1/5, 0)", "equivalent_wavevectors": 12, "frequency_cm-1": 38, "speed_km_per_s": 3.3, "lifetime_ps": 9.2, "percent_of_heat": 14.1}, {"branch": 2, "at": "q = (2/5, 1/5, 1/5)", "equivalent_wavevectors": 24, "frequency_cm-1": 40, "speed_km_per_s": 1.7, "lifetime_ps": 7.4, "percent_of_heat": 4.7}, {"branch": 1, "at": "q = (2/5, 1/5, 1/5)", "equivalent_wavevectors": 24, "frequency_cm-1": 36, "speed_km_per_s": 1.2, "lifetime_ps": 7.8, "percent_of_heat": 2.4}, {"branch": 1, "at": "q = (2/5, 0, 0)", "equivalent_wavevectors": 6, "frequency_cm-1": 32, "speed_km_per_s": 1.9, "lifetime_ps": 10, "percent_of_heat": 2.3}, {"branch": 2, "at": "q = (2/5, 0, 0)", "equivalent_wavevectors": 6, "frequency_cm-1": 32, "speed_km_per_s": 1.9, "lifetime_ps": 10, "percent_of_heat": 2.3}, {"branch": 3, "at": "q = (2/5, 0, 0)", "equivalent_wavevectors": 6, "frequency_cm-1": 51, "speed_km_per_s": 2.5, "lifetime_ps": 5.3, "percent_of_heat": 2.0}], "heat_capacity_weighted_anharmonic_linewidth_percent_of_frequency": 5.2, "cubic_forces_at_classical_thermal_displacements_percent_of_harmonic": 19, "four_phonon_percent_of_heat_carrying_phonons_scattering": 19, "tunnelling_percent_of_conductivity": 38}, "measured": ["The measured thermal conductivity of the lattice is 3.29 W/(m K), at 298 K, on a single crystal (Shen et al., Chinese Physics Letters, 2012).", "Defects scatter too, so a real sample's value tends to lie below a perfect crystal's."], "ground_state": {"method": "r²SCAN", "program": "dft", "energy_above_hull_meV_per_atom": 0, "magnetic_order": "none"}, "notes_on_the_results": {"notes": ["The conductivity would be 16% higher without four-phonon scattering, and unchanged in the relaxation-time approximation.", "Our own correction for the longest sound waves, which phono3py's mesh samples poorly, gives 16% of the conductivity.", "At 600 K its phonons are strongly damped. Heat then also shifts their frequencies, which is left out, and can change the value by a third or more.", "A separate calculation of its harmonic spectrum, by frozen waves, found no imaginary mode at its own wavevectors.", "The remaining notes are on the crystal's structure and ground state.", "The ground state's band edges weren't searched for again with spin–orbit coupling, so its gap with that may be too wide.", "Without spin–orbit coupling, a wide gap in r²SCAN of an oxide of Bi is typically within about 10% of the measured edge of absorption."]}, "run_times": {"this_property": ["Drawing of randomly displaced supercells: 3 s on 4 vCPUs (AMD EPYC).", "r²SCAN single point, 42 runs: from 16 s (114 atoms, 4 k-points) to 3.0 min (190 atoms, 4 k-points) on 16 vCPUs, summing to 37 min.", "r²SCAN DFPT permittivity and Born charges with their ground state (38 atoms, 3×3×3 k-mesh): 4.2 min on 4 vCPUs (Intel Xeon 6975P-C).", "phono3py and FourPhonon, phonon Boltzmann transport with three-phonon scattering and randomly sampled four-phonon processes, after a fit of force constants to given forces (38 atoms, 125 three-phonon q-points): 2.8 min on 16 vCPUs (AMD EPYC).", "Together these used 11 vCPU-hours."]}}